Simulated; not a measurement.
{"formula": "TbBi2O4Br", "space_group": "P4/mmm", "property": "self-trapping of a carrier as a small polaron", "of": {"carrier": "hole"}, "method": {"name": "r²SCAN supercell at one k-point, searched from several distortions in PBEsol, with the carrier's self-interaction avoided by taking its energy from an orbital of the distorted, neutral cell and its forces from a run with a twentieth of it, and corrected for the cell's size", "program": "VASP 6.6.1, with our DFT code for the permittivities, and pydefect 0.10.1 for the correction", "known_error": "In 34 cases in oxides and halides, of which only three were free holes, it agreed with measurement on whether a carrier traps itself."}, "notes": ["The values leave out spin–orbit coupling.", "The remaining notes are on the crystal's structure and ground state.", "Tb is calculated as trivalent, with its 4f electrons held in the core, so their moment and levels are left out. Its PAW file is pslibrary's, regenerated with an added f projector that was set by agreement with VASP.", "Tb's filled 4f level can really lie above the anions' bands, and narrow the gap greatly.", "The gap in r²SCAN is typically 20 to 30% too narrow, by our tests.", "With spin–orbit coupling a gap in r²SCAN is usually too narrow, so it needn't be nearer the real one than the gap without.", "The ground state's values with spin–orbit coupling are our DFT code's without it, plus the changes that VASP finds in r²SCAN, since our DFT code can't add it with our PAW files that hold 4f electrons in the core."], "caution": "Some of these results are doubtful; see the notes after them.", "structure": {"cell": {"a": 3.886, "c": 9.265}, "sites": [["Tb", "1a", 0, 0, 0], ["Bi", "2h", 0.5, 0.5, 0.2683], ["O", "4i", 0, 0.5, 0.1497], ["Br", "1b", 0, 0, 0.5]], "relaxed_in": "r²SCAN", "starting_structure": "a measured one from the Crystallography Open Database"}, "values": {"trapping_energy_eV": null}, "ground_state": {"method": "r²SCAN", "program": "our DFT code", "energy_above_hull_meV_per_atom": 0, "magnetic_order_without_4f_moments": "none"}, "notes_on_the_results": {"notes": ["The supercell has 64 atoms, and its images lie 11.0 Å apart. In that cell, at one mean-value k-point, away from Γ, VASP relaxed six starting distortions with PBEsol, and then with r²SCAN the four lowest that stayed localised and the likeliest that didn't. In r²SCAN, at that k-point, the undistorted cell's highest filled orbital is 55% on O, 26% on Bi and 18% on Br, counting only what lies within spheres about the atoms. The hole's level is the energy of the highest filled orbital of the distorted, neutral cell.", "The numbers below aren't settled, and the hole may not be trapped at all, since it is spread over many atoms, and bound only by the correction for the cell's size.", "A localised hole gains only 0.03 eV over a free one at the valence-band top, which is too little to tell whether it traps itself. Its level lies 0.54 eV above that edge, and the distortion costs 0.51 eV of that. In this small cell the hole is on the verge of spreading out, so these numbers are for the lowest-energy structure in which it stayed localised. The true polaron may be a little wider, with a slightly different energy, and its level's depth is less certain than usual.", "16% of its orbital is on one Bi, with 35% in all on four O nearby. The Bi's 4 bonds to O, of 2.24 Å, shorten by 0.06 Å.", "These energies already include pydefect's correction for the cell's small size, mostly for the ions' polarisation beyond it. It lowers the hole's energy by 0.27 eV and deepens its level by 0.52 eV, but those parts depend on the supercell, and only the totals belong to the crystal. The correction uses a high-frequency permittivity of 4.9 to 5.6 by axis, and a static permittivity of 16 to 28 by axis.", "Other starting structures left the hole on and around one O (one with 2 Bi and 2 Tb neighbours), 0.07 eV higher (too little to tell which is truly lower), or on a single O (one with 2 Bi and 2 Tb neighbours) but with another distortion, 0.12 eV higher. The 4f shell of Tb is frozen, so the hole can't go into it here. If it does in the real crystal, it is trapped more deeply.", "Hopping barrier: not settled, since at a hop's midpoint the carrier spreads too far for this cell to show whether it is still bound.", "The remaining notes are on the crystal's structure and ground state.", "The ground state's band edges weren't searched for again with spin–orbit coupling, so its gap with that may be too wide."]}, "run_times": {"this_property": ["Our DFT code, r²SCAN single point, 2 runs (8 atoms): 11 s (72 k-points) and 13 s (256 k-points) on 4 vCPUs (Intel Xeon).", "Our DFT code, r²SCAN DFPT Γ-point phonons, permittivity and Born charges with their ground state (8 atoms, 100 k-points, 400-point k-mesh for the field's response in a reduced basis, 1,176-point k-mesh for the sum of the electric susceptibility): 80 s on 16 vCPUs (AMD EPYC).", "pydefect, finite-size charge corrections, 11 runs: 2 to 5 s each on 4 vCPUs (AMD EPYC), summing to 34 s."]}}